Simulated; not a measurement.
{"formula": "Ag2InBS4", "space_group": "I-4", "property": "point defect", "of": {"defect": "Ag on In's site"}, "method": {"name": "r²SCAN supercell at one k-point, searched from several starting structures in PBEsol, corrected for its size, and set against HSE06's band edges", "program": "VASP 6.6.1, with our DFT code for the band edges and the permittivity, and pydefect 0.10.1 for the correction"}, "notes": ["Charges from +2 to −4 were calculated, in a supercell of 48 atoms whose images lie 10.3 Å apart. There, at one mean-value k-point, away from Γ, VASP relaxed 21 defect structures with PBEsol, and then, with r²SCAN, the best at each charge that the defect held. A relaxation stops, often at its first step in the second functional, once it is predicted to gain under 4 meV more in the first or 8 meV in the second, and that gain is counted. One that runs out of steps may have up to 50 meV left. The size correction (after Kumagai and Oba) uses a static permittivity of 9.6 to 10.1 by axis.", "Each charge's spin was chosen at a k-point that splits degenerate levels, and in PBEsol unless another came close there, so a higher one may be the true one. Only the nearest neighbours are listed, so longer bonds may be left out.", "The remaining notes are on the crystal's structure and ground state.", "r²SCAN puts Cu's and Ag's filled d levels too high, so such a compound's gap is typically 0.6 to 1.1 eV too narrow, and can close."], "caution": "Some of these results are doubtful; see the notes after them.", "values": {"stable_charges": null, "transition_levels": null, "formation_energy_with_fermi_level_at_valence_band_top_eV": null, "formation_energy_with_fermi_level_in_mid_gap_eV": null}, "structure": {"cell": {"a": 5.657, "c": 10.108}, "sites": [["Ag", "2a", 0, 0, 0], ["Ag", "2c", 0, 0.5, 0.25], ["In", "2b", 0, 0, 0.5], ["B", "2d", 0, 0.5, 0.75], ["S", "8g", 0.1993, 0.2954, 0.6437]], "relaxed_in": "r²SCAN", "starting_structure": "a calculated one, made by putting other elements into a structure from the Materials Project or the Crystallography Open Database and relaxing it with the learned potential PET-OMat"}, "ground_state": {"method": "r²SCAN", "program": "our DFT code", "energy_above_hull_meV_per_atom": 23, "magnetic_order": "none"}, "notes_on_the_results": {"notes": ["The band edges are HSE06's, by our DFT code, 2.1 eV apart. Aligned by the mean electrostatic potential, HSE06's valence-band top lies 0.50 eV below r²SCAN's, and its conduction-band bottom 0.19 eV above r²SCAN's, whose gap is 1.46 eV with the supercell's settings. Unless it is said below, a deep level stays put while those edges move, so its depth changes by that edge's shift.", "The defect's levels aren't settled, since at a charge of −4 the whole cell rearranged. Started from the same rearrangement, the perfect supercell gains nothing that matters in PBEsol, so the rearrangement is the defect's own, and reaches too far for this cell.", "The study goes on without counting those runs of the defect, so none of the numbers below is settled. That leaves no calculated state at a charge of −4, though one there may be stable. It may lie far lower, so any formation energy below may be far too high, and any charge beyond those that were calculated is a guess. As the Fermi level rises through the gap, the defect's charge goes from 0 to −1, then −2. (0/−1) lies 0.28 eV above the valence-band top and 1.87 eV below the conduction-band bottom. (−1/−2) lies 1.27 eV above the valence-band top and 0.88 eV below the conduction-band bottom. At a charge of 0 the hole has a wide orbital made of the band's own states, so that hole's energy is counted from the valence-band top, and moves with it from r²SCAN to HSE06. But one of the defect's orbitals is on the border between those that move with their band edge and those that don't, which leaves its acceptor level (between 0.28 and 0.78 eV above the valence-band top) and its level (−1/−2) unsettled.", "At a charge of −2, it has 4 S at 2.50 to 2.54 Å, where In had 4 S at 2.48 Å. At a charge of −1, with one unpaired electron and 46% of the atoms' spin on two Ag and four S, it has 4 S at 2.47 to 2.54 Å, where In had 4 S at 2.48 Å. At a charge of 0, with two unpaired electrons and 46% of the atoms' spin on four S and two Ag, it has 4 S at 2.52 Å, where In had 4 S at 2.48 Å.", "Formation energy, not settled: 0.51 eV with the Fermi level in mid-gap (1.31 eV at the valence-band top and −1.45 eV at the conduction-band bottom), under the conditions of growth that favour the defect most, with chemical potentials, counted from the elements at 0 K, of −0.11 eV for Ag and −1.83 eV for In, in equilibrium with solid AgBS₂ (structure by analogy), solid AgInS₂ from the Materials Project, solid BS₂ and solid Ag₃BS₃ (structure by analogy). Under the conditions that favour it least, it costs 0.36 eV more. Where the energy is below zero, the defect would form until it had moved the Fermi level. These energies put the crystal 23 meV per atom above its competing phases of other formulas, which is within the functional's error, so it is taken as level with them, which narrows the chemical potentials' range or fixes them.", "At a charge of −2 the defect can capture a hole from the valence-band top, which frees 1.27 eV. Its luminescence isn't settled, since its level (−1/−2) turns on whether one of its orbitals moves with a band edge, which is in doubt, so these numbers are only for information. The atoms then move, by 2.1 amu^½ Å in mass-weighted distance, and give 0.11 eV to phonons, so the emission peaks at 1.15 eV. Of that relaxation, 0.07 eV is the correction for the cell's size, mostly for the ions' polarisation beyond it. The motion and its forces are only those within the cell. They relax too little within the cell for the phonons' energy to be told from noise, but by a classical estimate the band is 0.18 eV wide at half its height at 300 K. As it came, that energy is 40 meV, for a Huang–Rhys factor of 2.8, which is only for information. The two states' parabolas cross 2.9 eV up, which is the classical barrier to capture without light. Any error in HSE06's gap passes into these energies.", "At a charge of −4 at least one starting structure didn't settle, or rearranged the whole cell, and is left out. Where Ag has a partly filled d or f shell, its levels are less sure, since r²SCAN misplaces such a shell.", "These further numbers aren't settled. A state at a charge of −4 isn't counted, since the whole cell rearranged. If it is counted, then by r²SCAN's own states, at +2, +1, 0, −1, −2 and −4, the uncounted state at a charge of −4 misses being stable by 0.69 eV."], "on_the_method": {"known_error": "This sort of defect wasn't checked systematically, but donors' levels deeper than 0.1 eV were 0.4 eV from measured ones on average, and anion vacancies' 0.6 eV; formation energies were 0.5 eV off for Schottky and Frenkel pairs, nearly all in halides, and a like calculation of neutral oxygen vacancies was 0.8 eV off."}}, "run_times": {"this_property": ["Our DFT code, r²SCAN single point (8 atoms, 4×4×4 k-mesh): 4 s on 4 vCPUs (AMD EPYC 9R45).", "Our DFT code, HSE06 single point with band energies (8 atoms, 5×5×5 k-mesh, bands at 2 k-points): 61 s on 16 vCPUs (AMD EPYC).", "Our DFT code, r²SCAN single point with band energies (8 atoms, 5×5×5 k-mesh, bands at 4 k-points): 8 s on 4 vCPUs (AMD EPYC).", "Our DFT code, r²SCAN DFPT Γ-point phonons, permittivity and Born charges with their ground state (8 atoms, 5×5×5 k-mesh, further k-points of its own for the field's response): 37 s on 16 vCPUs (AMD EPYC).", "pydefect, finite-size charge corrections, 27 runs: 2 to 3 s each on 4 vCPUs, summing to 59 s.", "Its runs, timed or not, include those on the perfect crystal, and any on an element, but not those behind its hull of competing phases."]}}